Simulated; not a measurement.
{"formula": "Pd4BiAs", "space_group": "P2_1/m", "property": "plasma frequency and Fermi velocity", "method": {"name": "r²SCAN", "program": "The DFT code and BoltzTraP2 26.3.1", "known_error": "In our tests on 28 metals, its plasma frequencies missed the measured ones by 13% in the median and were mostly too high, most of all in the magnets Fe and FeSn, at 1.7 and 2.6 times the measured."}, "notes": ["BoltzTraP2 interpolated the bands from 16140 irreducible k-points. The sums over the Fermi surface are at 300 K, without spin–orbit coupling. The plasma frequency is Drude's, unscreened. All electrons are taken to have one mean free path λ, which isn't calculated. Correlations that make electrons heavier are left out."], "structure": {"cell": {"a": 4.65, "b": 5.85, "c": 7.742, "beta": 97.96}, "sites": [["Pd", "2e", 0.1581, 0.25, 0.0664], ["Pd", "2e", 0.7893, 0.25, 0.6546], ["Pd", "4f", 0.3091, 0.511, 0.7674], ["Bi", "2e", 0.2375, 0.25, 0.4325], ["As", "2e", 0.6491, 0.25, 0.9508]], "relaxed_in": "r²SCAN", "starting_structure": "a calculated one from the Alexandria database"}, "values": {"plasma_frequency_eV": 3.64, "rms_fermi_velocity_1e5_m_per_s": 4.37, "resistivity_times_mean_free_path_1e-16_ohm_m2": 17.7, "lowest_plasma_frequency_eV": 3.45, "highest_plasma_frequency_eV": 3.9, "resistivity_times_mean_free_path_along_best_axis_1e-16_ohm_m2": 15.8, "resistivity_times_mean_free_path_along_worst_axis_1e-16_ohm_m2": 18.9}, "ground_state": {"method": "r²SCAN", "program": "dft", "energy_above_hull_meV_per_atom": 83, "magnetic_order": "none"}, "notes_on_the_results": {"notes": ["The plasma frequency is 3.90 eV at 17° from the normal to the bc plane, 3.56 at 17° from c and 3.45 along b, with a root mean square of 3.64. On their own k-mesh, these sums have 0.46 states per eV and atom at the Fermi level.", "The resistivity times λ is 15.8 × 10⁻¹⁶ Ω m² at 16° from the normal to the bc plane, 18.8 along b and 18.9 at 16° from c, with a harmonic mean of 17.7."]}, "run_times": {"this_property": ["r²SCAN single point with band energies, 35 runs (12 atoms, 224 k-points): from 16 s (bands at 112 k-points) to 76 s (bands at 896 k-points) on 16 vCPUs, summing to 27 min.", "BoltzTraP2, band interpolation and Boltzmann transport, 4 runs (12 atoms, 7 bands): from 4 s (112 irreducible k-points) to 27 s (2,028 irreducible k-points) on 4 vCPUs (AMD EPYC), summing to 46 s.", "BoltzTraP2, band interpolation and Boltzmann transport, 2 runs (12 atoms, 7 bands): 72 s (5,625 irreducible k-points) and 13 min (16,140 irreducible k-points) on 32 vCPUs (AMD EPYC).", "Together these used 15 vCPU-hours."]}}